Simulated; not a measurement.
{"formula": "Nb4RhPt3", "space_group": "C2/m", "property": "surface energy and work function", "of": {"face": "(0 0 1)", "termination": "half a plane of Pt, with Nb at 0.91 Å, Pt at 1.78 Å, Nb at 2.69 Å and Rh at 3.57 Å beneath it as cut"}, "method": {"name": "r²SCAN on a slab", "program": "dft", "known_error": "In our r²SCAN tests, work functions were 0.2 eV too low on average and up to 0.7 (37 faces of 16 crystals), and five elements' mean surface energies within 21% of measurement; compounds' are untested."}, "notes": ["The surface stress is rough: in our test on one face of a metal, it went from 0.8 to 1.9 N/m with the mesh and the thickness.", "The cut leaves half of one plane on each side, and a face that ends in a whole plane can have very different values.", "The cut breaks 33.4 Nb–Pt (2.84 to 2.86 Å), 11.1 Nb–Nb (2.83 Å) and 11.1 Pt–Pt (2.81 Å) bonds per nm², for the two new faces together.", "The slab is bare and stoichiometric. A learned potential (PET-OMat) chose its cut and starting positions, from which r²SCAN relaxed it. A reconstruction may have been missed, and no other thickness was tried.", "The values leave out spin–orbit coupling."], "structure": {"cell": {"a": 9.036, "b": 3.971, "c": 7.946, "beta": 116.09}, "sites": [["Nb", "4i", 0.2481, 0, 0.3725], ["Nb", "4i", 0.252, 0, 0.8774], ["Rh", "2a", 0, 0, 0], ["Pt", "2c", 0, 0, 0.5], ["Pt", "4i", 0.4997, 0, 0.7499]], "relaxed_in": "r²SCAN", "starting_structure": "a calculated one from the Open Quantum Materials Database", "slab": {"atoms": 32, "thickness_A": 14.3, "surface_cell": {"a": 4.94, "b": 7.48, "gamma": 103.5}}}, "values": {"surface_energy_J_per_m2": 2.66, "work_function_eV": 4.29, "tensile_surface_stress_averaged_over_directions_N_per_m": 1.8, "outer_atoms_move_out_from_slab_middle_A": {"Pt": -0.18}}, "ground_state": {"method": "r²SCAN", "program": "dft", "energy_above_hull_meV_per_atom": 0, "magnetic_order": "none"}, "notes_on_the_results": {"notes": ["Another cut of this face gives 2.66 J/m², as the mean of its two sides."]}, "run_times": {"this_property": ["The learned potential PET-OMat, first guess at the structure, which DFT may not use (8 atoms): 9 s on 4 vCPUs (AMD EPYC).", "The learned potential PET-OMat, screening and relaxations of candidate slabs, 3 runs (at most 112 atoms): from 33 s (1 face) to 2.9 min (16 faces) on 16 vCPUs (AMD EPYC), summing to 4.0 min.", "r²SCAN relaxation in a fixed cell, 5 runs (cell with vacuum): from 37 s (16 atoms, 100 k-points, 5 steps) to 4.7 min (48 atoms, 25 k-points, 5 steps) on 16 vCPUs, summing to 7.7 min.", "r²SCAN single point, 10 runs: from 19 s (16 atoms, 196 k-points, cell with vacuum) to 3.0 min (48 atoms, 56 k-points, cell with vacuum) on 16 vCPUs, summing to 9.5 min.", "Together these used 5.7 vCPU-hours.", "These runs were for 5 cuts of its faces together."]}}